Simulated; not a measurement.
{"formula": "Li3Cu3MnO8", "space_group": "R-3m", "property": "electric field gradients and quadrupole couplings", "method": {"name": "r²SCAN+U (U = 3 eV on Cu and 1.7 eV on Mn)", "program": "dft", "known_error": "In our tests on 74 crystals, none a known magnet or with a U, 83 quadrupole couplings lay typically 10% from the measured ones, but small ones can be far off, and in four salts with nearly degenerate d orbitals Fe's Mössbauer splittings were mostly 1.6 to 3 times too large."}, "notes": ["The gradients are for atoms at rest. Vzz is the tensor's principal value of largest size. A coupling is the size of eQVzz/h, for the isotope's tabulated quadrupole moment Q (Stone, IAEA, INDC(NDS)-0833, 2021). A site's number counts its element's sites in the structure's order.", "The gradients are those of the magnetic state, whose order, uneven filling of the orbitals or slight distortion can give a site a gradient or an asymmetry that the structure's symmetry forbids. Where it makes a site's atoms differ, the largest is given. An NQR line leaves out the hyperfine field of that order, which would split it.", "The remaining notes are on the crystal's structure and ground state.", "In our tests on ten oxides and oxychlorides of divalent Cu, the gap in r²SCAN with a U missed measured ones by 0.4 eV on average, and was from 1.0 too narrow to 0.4 too wide.", "r²SCAN+U can choose the wrong magnetic order, or give one to a crystal that really has none.", "Where Cu is beyond divalent, the gap and the moments can be false: r²SCAN with a U gave both to LaCuO₃, whose films are paramagnetic metals (Wang et al., arXiv:2504.07369, 2025)."], "values": {"sites": {"Li": {"Vzz_1e21_V_per_m2": -0.042, "asymmetry": 0.48, "isotope": "7Li", "quadrupole_coupling_size_MHz": 0.04, "highest_NQR_line_MHz": 0.021}, "Cu": {"Vzz_1e21_V_per_m2": -2.04, "asymmetry": 0.37, "Vzz_axis": "towards a neighbouring O", "isotope": "63Cu", "quadrupole_coupling_size_MHz": 10.9, "highest_NQR_line_MHz": 5.56}, "Mn": {"Vzz_1e21_V_per_m2": 1.03, "asymmetry": 0.0, "isotope": "55Mn", "quadrupole_coupling_size_MHz": 8.25, "highest_NQR_line_MHz": 2.48}, "O1": {"Vzz_1e21_V_per_m2": -0.78, "asymmetry": 0.0, "isotope": "17O", "quadrupole_coupling_size_MHz": 0.485, "highest_NQR_line_MHz": 0.145}, "O2": {"Vzz_1e21_V_per_m2": -2.17, "asymmetry": 0.39, "isotope": "17O", "quadrupole_coupling_size_MHz": 1.34, "highest_NQR_line_MHz": 0.392}}}, "structure": {"cell": {"a": 5.762, "c": 14.357}, "sites": [["Li", "9d", 0.5, 0, 0.5], ["Cu", "9e", 0.5, 0, 0], ["Mn", "3a", 0, 0, 0], ["O", "6c", 0, 0, 0.258], ["O", "18h", 0.1581, 0.8419, 0.0725]], "relaxed_in": "r²SCAN+U (U = 3 eV on Cu and 1.7 eV on Mn)", "starting_structure": "a calculated one from the Alexandria database"}, "ground_state": {"method": "r²SCAN+U", "program": "dft", "energy_above_hull_meV_per_atom": 61, "magnetic_order": "antiferromagnetic"}, "notes_on_the_results": {"notes": ["By Löwdin's projections, Cu's d orbitals hold 9.06 electrons, and dxy + dx²−y² − (dxz + dyz)/2 − dz² is −0.02, with z along the axis of Vzz. These counts move charge from anions to cations, so they compare only between sites with like neighbours, and to about 0.03 electron. A positive imbalance makes Vzz more positive, but uneven p orbitals, which aren't counted, often outweigh it."]}, "run_times": {"this_property": ["r²SCAN+U single point with electric field gradients (30 atoms, 200 k-points, spin-polarised): 43 s on 16 vCPUs (Intel Xeon).", "r²SCAN+U single point (30 atoms, 200 k-points, spin-polarised): 52 s on 16 vCPUs (Intel Xeon).", "Together these used 25 vCPU-minutes."]}}